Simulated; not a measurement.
{"formula": "Gd5C6Cl3", "space_group": "C2/m", "property": "band gap", "method": {"name": "HSE06, without phonons or spin–orbit coupling", "program": "dft", "known_error": "In our tests HSE06 left no gap in two magnets that are measured to have one of about 1 eV or more."}, "notes": ["The calculation keeps the crystal's symmetry, so it could miss a gap that needs orbitals or charges to order, or atoms to pair.", "The remaining notes are on the crystal's structure and ground state.", "r²SCAN can choose the wrong magnetic order in a metal."], "caution": "The crystal's structure or ground state is in some doubt; see the notes after the results.", "values": {"band_gap_eV": 0.0}, "structure": {"cell": {"a": 21.648, "b": 3.737, "c": 15.361, "beta": 123.13}, "sites": [["Gd", "4i", 0.0053, 0, 0.1119], ["Gd", "4i", 0.0065, 0, 0.3973], ["Gd", "4i", 0.3273, 0, 0.1194], ["Gd", "4i", 0.3333, 0, 0.8914], ["Gd", "4i", 0.3368, 0, 0.3607], ["C", "4i", 0.1247, 0, 0.7274], ["C", "4i", 0.1249, 0, 0.9619], ["C", "4i", 0.1975, 0, 0.0182], ["C", "4i", 0.1969, 0, 0.7771], ["C", "4i", 0.4626, 0, 0.4713], ["C", "4i", 0.4629, 0, 0.9703], ["Cl", "4i", 0.1677, 0, 0.5096], ["Cl", "4i", 0.1715, 0, 0.2517], ["Cl", "4i", 0.4753, 0, 0.7311]], "relaxed_in": "r²SCAN", "starting_structure": "a calculated one from the Materials Project"}, "ground_state": {"method": "r²SCAN", "program": "dft", "energy_above_hull_meV_per_atom": 0, "band_gap_eV": 0.0, "magnetic_order": "ferrimagnetic", "kind_of_order_is_decided_in_this_method": false}, "notes_on_the_results": {"notes": ["Neither spin has a gap at the Fermi level in HSE06.", "The remaining notes are on the crystal's structure and ground state.", "The magnetic order is undecided, since the lowest states are too close to rank with confidence. Its opposed Gd moments are equal, as in an antiferromagnet, and it counts as ferrimagnetic only because no symmetry relates their sites."]}, "run_times": {"this_property": ["HSE06 single point with band energies, 2 runs (28 atoms, 48 k-points, bands at 9 k-points, spin-polarised): 4.0 to 4.6 min each on 32 vCPUs (AMD EPYC).", "PBEsol+U single point, 2 runs (28 atoms, 5 k-points, spin-polarised): 26 to 28 s each on 4 vCPUs (AMD EPYC).", "PBEsol+U search for the lowest filling of the orbitals (28 atoms, 5 k-points, spin-polarised, light settings): 91 s on 4 vCPUs (AMD EPYC).", "Together these used 4.7 vCPU-hours."]}}